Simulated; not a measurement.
{"formula": "Na3Ca3InP4", "space_group": "P6_3mc", "property": "elastic stiffness", "method": {"name": "r²SCAN, from the stresses under strains of about 1% with the atoms relaxed, at 0 K", "program": "dft", "known_error": "In our tests of r²SCAN on semiconductors and insulators without moments, the bulk modulus was typically 6% from the measured one (167 crystals), and the shear modulus 4%, mostly too high (57)."}, "notes": ["The constants are the independent ones, in Voigt's notation, with x along a and y in the plane of a and b.", "The first three moduli are a polycrystal's, as Hill's means of Reuss's and Voigt's bounds, and they give the sound speeds and the Debye temperature. The hydrostatic bulk modulus is a single crystal's, in the limit of zero pressure. The minimum conductivity is Cahill's estimate of what vibrations alone would carry in the same solid fully disordered, at high temperature, and isn't the crystal's.", "An elastically stable crystal can still have unstable vibrations.", "The remaining notes are on the crystal's structure and ground state.", "The gap in r²SCAN is typically 20 to 30% too narrow, by our tests."], "structure": {"cell": {"a": 9.354, "c": 7.103}, "sites": [["Na", "6c", 0.1364, 0.8636, 0], ["Ca", "6c", 0.472, 0.528, 0.3372], ["In", "2b", "1/3", "2/3", 0.7171], ["P", "2b", "1/3", "2/3", 0.0799], ["P", "6c", 0.1862, 0.8138, 0.5988]], "relaxed_in": "r²SCAN", "starting_structure": "a measured one from the Crystallography Open Database"}, "values": {"bulk_modulus_GPa": 40.9, "shear_modulus_GPa": 17.7, "young_modulus_GPa": 46.4, "poisson_ratio": 0.31, "elastically_stable": true, "elastic_constants_GPa": {"C11": 64.5, "C12": 39.0, "C13": 18.8, "C33": 85.7, "C44": 17.6}, "density_g_per_cm3": 2.64, "hydrostatic_bulk_modulus_GPa": 40.9, "bulk_modulus_bounds_GPa": [40.9, 40.9], "shear_modulus_bounds_GPa": [16.6, 18.8], "universal_anisotropy_index": 0.65, "bulk_over_shear_modulus": 2.31, "young_moduli_along_x_y_z_GPa": [40.2, 40.2, 78.9], "linear_compressibilities_along_x_y_z_per_TPa": [8.2, 8.2, 8.07], "longitudinal_sound_speed_km_per_s": 4.94, "transverse_sound_speed_km_per_s": 2.59, "mean_sound_speed_km_per_s": 2.9, "debye_temperature_K": 297, "minimum_lattice_thermal_conductivity_W_per_m_K": 0.67}, "measured": ["Measured on Na3Ca3InP4 (phase not stated): density 2.62 g/cm³ (200 K, hexagonal, X-ray density)."], "ground_state": {"method": "r²SCAN", "program": "dft", "energy_above_hull_meV_per_atom": 5, "magnetic_order": "none"}, "run_times": {"this_property": ["r²SCAN relaxation in a fixed cell for the elastic constants, 5 runs (22 atoms, 36 k-points): from 13 s (3 steps) to 34 s (4 steps) on 16 vCPUs (AMD EPYC), summing to 2.0 min."]}}